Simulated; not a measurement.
{"fragment": "TiNCl3", "formula": "TiNCl3", "face": "TiN(100)", "about": "Part of a network of reactions for the thermal atomic layer deposition of TiN on itself. The slab was cut from the crystal at rev-vdW-DF2's lattice (a = 4.230 Å), and is 6.4 Å thick, with its lowest 50% of atoms held and N and Ti outermost. In rev-vdW-DF2 it had the lowest surface energy of 6 endings with the film's own formula, of 6 low-index faces that aren't polar, each in its smallest cell. In rev-vdW-DF2's tests of this slab with Cl, CO and an adatom, a finer k-mesh than the energies' moved an energy of adsorption by up to 0.03 eV (1.4%), a wider cell (where the site was the same) by 0.010 eV (0.5%), and more held layers by 0.12 eV (6.2%), where the percentages are of those energies' mean size. Its low work function can bring the program's warning of density in the vacuum, but 7.5 Å more vacuum moved the energies of NH₃, NH₂ and Br by under 0.001 eV (0.1% of their binding). Vibrations are taken on a rigid slab, so by the reduced mass the stretch of a bond to one of its N, other than H's, can be a quarter or more too low.", "method": "Plane-wave PAW DFT. rev-vdW-DF2 made the structures and vibrations, from starts that learned potentials proposed, and r²SCAN+rVV10, optB88-vdW and RPBE are single points on those structures. optB88-vdW is close kin to rev-vdW-DF2, so their agreement shows little, and RPBE has no dispersion, so it binds large fragments too weakly. A star marks what is adsorbed. Each fragment is alone in its cell on a clean face, where a film that grows is crowded and rough. Energies are electronic, with no zero-point energy unless they say so. The slab is Ti48N48, with its lowest 48 atoms held, in a cell of 1.07 nm² by 25 Å, with a dipole correction. Its k-mesh is 2×2 shifted for structures and 3×3 for energies, which are extrapolated from a Gaussian smearing of 0.2 eV. Each energy had a search for lower electronic states. rev-vdW-DF2's also tested for a magnet, and the other methods have spin only where it found one. Free molecules and solids were relaxed in rev-vdW-DF2 too, in cells and meshes of their own, and each method has one cutoff for them and the slab. Atoms count as bonded within 1.22 times the sum of their covalent radii plus 0.1 Å, and hollows of different stacking aren't told apart. Wavenumbers are with the slab held still, so by the reduced mass the stretch of a bond to one of its atoms is too low, by up to about half where that atom is much the lighter.", "search": "The learned potential PET-MAD relaxed 112 starts, which were made by docking it at random sites. It then tried 96 changes to the lowest. Another learned potential relaxed 144 more starts. DFT relaxed 2 of the proposed structures.", "known_errors": ["Against 9 binding energies of H, O and small molecules on Ru, Rh and Ir, derived from measurements, the mean absolute error was 0.33 eV (29% of the mean size) in rev-vdW-DF2, 0.49 (43%) in r²SCAN+rVV10, 0.33 (29%) in optB88-vdW and 0.29 (25%) in RPBE. In rev-vdW-DF2, all of them were too strong. RPBE's error is mostly that of NH₃ and two alkanes, which it binds too weakly or not at all. In rev-vdW-DF2, 7 differences between them of over 0.2 eV (0.61 on average) were 25% off, and 100% had the right sign. So rev-vdW-DF2 missed our pass mark (0.2 eV and 25%, with differences under 50% off and 85% right in sign). Trends between faces are barely tested. No measured case had a halogen, a precursor or a large ligand, or was on Mo or a compound.", "In all 26 whole reactions that were checked against tabulated enthalpies (of metal halides, carbonyls and RuO₄), all four methods put the way from the gaseous precursor to the film too far uphill, by a mean 1.6 to 1.9 eV a molecule (47% to 57% of the mean size). Their spread doesn't show this error, and how it's shared among the steps is unknown.", "A random 75 early fragments were searched again, about three times as hard and from another seed. In rev-vdW-DF2 that found a state over 0.1 eV lower (3% of a mean formation energy) in 6 of them, by at most 0.8 eV. The larger ones among them had had about 50 to 65 starts on PET-MAD, where later ones have 112."], "first_starts_that_became_something_else_on_PET-MAD": {"TiNCl2* + Cl*": 2}, "formation_energy_eV": {"reaction": "Ti(solid) + 3 HCl(g) + NH3(g) → TiNCl3* + 3 H2(g)", "rev-vdW-DF2": -6.59, "r²SCAN+rVV10": -7.34, "optB88-vdW": -7.1, "RPBE": -4.92, "range": "2.42 eV, 37% of their mean size (0.75 eV without RPBE)", "signs": "agree"}, "in_rev-vdW-DF2": {"bonded": "Ti to 1 N and 4 Ti; Cl to 1 Ti (×3); N to 1 Ti", "bonds_to_the_slab_Å": {"Ti1–N(s)": [1.99], "Ti1–Ti(s)": [2.76, 3.06, 3.06, 3.18], "Cl2–Ti(s)": [2.48], "Cl3–Ti(s)": [2.5], "Cl4–Ti(s)": [2.51], "N5–Ti(s)": [1.83]}, "own_bonds_Å": {"Ti1–Cl2": 2.57, "Ti1–Cl3": 2.41, "Ti1–Cl4": 2.41, "Ti1–N5": 1.77}, "bader_charge_e": -1.33, "bader_charges_e": {"Ti1": 1.8, "Cl2": -0.69, "Cl3": -0.65, "Cl4": -0.65, "N5": -1.13}, "work_function_eV": {"clean": 3.17, "with_it": 4.68}, "d_band_centre_of_the_bonded_atoms_when_clean_eV": 0.79, "largest_move_of_a_slab_atom_Å": 0.39, "wavenumbers_cm-1": "84 106 112 150 166 180 188 206 242 245 280 333 337 632 766", "poses_and_their_eV_above_it_on_the_structures_mesh": [["Ti to 1 N and 4 Ti; Cl to 1 Ti (×3); N to 1 Ti", 0.0], ["Ti to 1 N and 3 Ti; Cl to 1 Ti (×2); N to 1 Ti", 0.8]], "structure_Å": "Ti1 0.00 0.00 2.09; Cl2 2.49 0.50 2.46; Cl3 0.64 -2.29 2.47; Cl4 -0.29 2.36 2.47; N5 -1.73 -0.35 2.03; Ti(s) -0.26 2.19 -0.03; Ti(s) 2.34 0.47 -0.01; Ti(s) -2.00 -0.40 0.23; Ti(s) 0.60 -2.12 -0.03; N(s) 0.17 0.03 0.10"}, "run_times": ["a search for a fragment's poses with the learned potential PET-MAD (101 atoms): 647 s on 16 vCPUs (Intel Xeon).", "relaxations with a learned potential, and not DFT (101 atoms): 28 s on one shared H100.", "rev-vdW-DF2 relaxation of a slab, 3 runs (96 to 101 atoms): 72 to 141 s each on 16 vCPUs (AMD EPYC, Intel Xeon).", "rev-vdW-DF2 single point on a slab, with a search for lower electronic states, 3 runs (96 to 101 atoms): 53 to 414 s each on 16 vCPUs (AMD EPYC, Intel Xeon).", "r²SCAN+rVV10 single point on a slab, with a search for lower electronic states, 2 runs (96 to 101 atoms): 141 to 251 s each on 16 vCPUs (AMD EPYC, Intel Xeon).", "optB88-vdW single point on a slab, with a search for lower electronic states, 2 runs (96 to 101 atoms): 53 to 63 s each on 16 vCPUs (AMD EPYC).", "RPBE single point on a slab, with a search for lower electronic states, 2 runs (96 to 101 atoms): 55 to 125 s each on 16 vCPUs (AMD EPYC, Intel Xeon).", "rev-vdW-DF2 force constants of an adsorbate by finite differences in the DFT code (101 atoms): 828 s on 16 vCPUs (Intel Xeon)."]}